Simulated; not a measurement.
{"formula": "CaGeO3", "space_group": "P-1", "property": "orbital make-up of the electronic states", "method": {"name": "r²SCAN, with Löwdin's projections of the states", "program": "our DFT code", "known_error": "In our tests on 61 crystals, our DFT code and VASP agreed within 0.05 eV on a centre and 1 point on a share nine times in ten, but another choice of orbitals often changes a share by 10 to 60% of itself, and typically moves a centre by 0.1 eV, or by 0.3 for an early metal's d and 0.7 for a metal's p."}, "notes": ["Our DFT code projects the states on free atoms' orbitals, made orthogonal by Löwdin's method, and our own script averages over energy, so counts and shares are approximate.", "A shell's centre is the mean energy of the middle 80% of its filled states, over all its element's atoms, and its marks are the means around their 10% and 90% points. Its count includes its share of the bonds, so a formally empty shell has one too.", "What a shell has below the lowest energy that is counted, as in the 2s bands of N, O and F, is left out, so its count can be short.", "Energies are from the valence-band top, and states are counted down to −12 eV, or −17 for Ge 4s. A shell may have gaps between its marks, so its centre is a mean and needn't be a level. Weight in a distant band can pull a mark far out, and the centre too.", "The shares of the highest filled and the lowest empty state are means over any states that are degenerate with them. Those within 0.3 eV can differ, since a flatter band nearby can outweigh that state.", "The empty d shell of Ca is projected on for the shares, and not for the counts.", "The d shell of Ca is wide enough to take in part of the neighbours' states, so its weight in the filled states can be too high.", "The remaining notes are on the crystal's structure and ground state.", "A real form can lie above another if it is made at high pressure or temperature. DFT can also misrank two forms, as r²SCAN puts rutile above anatase, and hcp Co above bcc.", "The gap in r²SCAN is typically 20 to 30% too narrow, by our tests."], "caution": "Some of these results are doubtful; see the notes after them.", "structure": {"cell": {"a": 7.301, "b": 7.543, "c": 8.135, "alpha": 103.48, "beta": 94.7, "gamma": 90.12}, "sites": [["Ca", "2i", 0.0305, 0.2536, 0.0123], ["Ca", "2i", 0.2586, 0.9269, 0.7078], ["Ca", "2i", 0.2614, 0.4261, 0.7085], ["Ge", "2i", 0.222, 0.5558, 0.3223], ["Ge", "2i", 0.225, 0.1063, 0.3184], ["Ge", "2i", 0.4464, 0.7739, 0.0947], ["O", "2i", 0.0259, 0.5736, 0.192], ["O", "2i", 0.0278, 0.0238, 0.1884], ["O", "2i", 0.2252, 0.6373, 0.538], ["O", "2i", 0.2306, 0.1268, 0.5321], ["O", "2i", 0.2589, 0.3197, 0.2707], ["O", "2i", 0.289, 0.7257, 0.9195], ["O", "2i", 0.3167, 0.2291, 0.9039], ["O", "2i", 0.4185, 0.6295, 0.2387], ["O", "2i", 0.421, 0.9971, 0.2261]], "relaxed_in": "r²SCAN", "starting_structure": "a measured one from the Crystallography Open Database"}, "values": {"filled_shells": {"Ge 4s": {"electrons_per_atom": 0.6, "centre_eV": -6.75, "lower_mark_eV": -11.9, "upper_mark_eV": -4.4}, "Ge 4p": {"electrons_per_atom": 1.0, "centre_eV": -3.44, "lower_mark_eV": -5.5, "upper_mark_eV": -1.6}, "O 2p": {"electrons_per_atom": 5.1, "centre_eV": -1.71, "lower_mark_eV": -4.7, "upper_mark_eV": -0.3}}, "shares_within_0.3_eV_of_the_valence_band_top_percent": {"O 2p": 96, "Ca 3d": 2, "Ge 4p": 1, "the rest": 2}, "shares_within_0.3_eV_of_the_conduction_band_bottom_percent": {"Ge 4s": 19, "O 2p": 13, "Ge 4p": 2, "Ca 3d": 1, "the rest": 66}, "shares_of_the_highest_filled_state_percent": {"O 2p": 97, "Ca 3d": 1, "the rest": 1}, "shares_of_the_lowest_empty_state_percent": {"Ge 4s": 18, "O 2p": 10, "Ge 4p": 1, "the rest": 70}}, "ground_state": {"method": "r²SCAN", "program": "our DFT code", "energy_above_hull_meV_per_atom": 12, "magnetic_order": "none"}, "notes_on_the_results": {"notes": ["The rest of the states lies in shells that aren't named, such as most elements' outer s, or in no orbital, as between the atoms. At the conduction-band bottom it is so large that the named shells are a poor description. Most metals' empty p shells aren't projected on, so their neighbours' counts and shares take in part of that weight.", "The remaining notes are on the crystal's structure and ground state.", "The crystal lies 12 meV per atom above another structure of this formula, one from the Materials Project in space group I4_1/a."]}, "run_times": {"this_property": ["Our DFT code, r²SCAN single point with density of states, 2 runs (30 atoms, 4×4×4 k-mesh, 448-point k-mesh for the density of states): 2.0 to 2.3 min each on 16 vCPUs (Intel Xeon).", "Of these, the runs added for the analysis of the shells used 36 vCPU-minutes.", "Of these, the runs added for the analysis of the band edges used 33 vCPU-minutes."]}}